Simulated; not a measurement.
{"formula": "La5ZnGe3", "space_group": "P6_3/mcm", "property": "relaxed structure and formation energy", "method": {"name": "r²SCAN", "program": "dft", "known_error": "On alloys and other crystals with few anions or none in our tests, it missed measured formation enthalpies by 0.05 eV per atom and volumes by 1.5% on average. Its competing phases and elements may have used any of our builds. Put on one zero, their energies agreed within 0.13 meV per atom in nine of ten, but about one magnetic run in fifty ended in another state."}, "notes": ["A learned potential took the relaxation's first steps, and DFT finished it. No distortion of lower symmetry was looked for, except any that an order of spins or orbitals brings, so the crystal may be unstable against one.", "The hull is built from a list of measured and predicted phases of these elements, in the same method. Most of those were relaxed by a learned potential and then loosely by DFT, which in a few left the potential's cell as it was.", "The states at the Fermi level are averaged over about 0.1 eV.", "A label such as La1 counts that element's sites, in the structure's order.", "The formation energy is relative to double hcp La, hcp Zn and diamond Ge.", "Our list of phases has no other structure of this formula, so none was compared.", "r²SCAN can give a metal moments that are too large, or that the real one lacks, and can choose the wrong order."], "values": {"formation_energy_eV_per_atom": -0.713, "energy_above_hull_meV_per_atom": 118, "cohesive_energy_eV_per_atom": 4.35, "band_gap_eV": 0.0, "states_at_fermi_level_per_eV_per_atom": 0.71, "unenhanced_sommerfeld_coefficient_mJ_per_K2_per_mol_of_atoms": 1.66, "density_g_per_cm3": 6.45, "volume_Å3_per_atom": 27.96, "magnetic_order": "ferromagnetic", "kind_of_order_is_decided_in_this_method": true, "net_moment_μB_per_formula_unit": 2.44, "dimensions_of_bonding": 3, "is_polar": false, "nearest_neighbours_Å": {"La–Ge": 3.12, "La–Zn": 3.14, "La–La": 3.34}, "neighbours": {"La1": "8 La (2 at 3.34 and 6 at 3.75 Å) and 6 Ge at 3.40 Å", "La2": "5 Ge (2 at 3.12, 1 at 3.24 and 2 at 3.43 Å), 2 Zn at 3.14 Å and 4 La at 3.75 Å", "Zn": "6 La at 3.14 Å and 2 Zn at 3.34 Å", "Ge": "9 La at 3.12 to 3.43 Å"}, "shortest_distances_of_other_pairs_Å": {"Zn–Ge": 3.82}, "lowest_mixture_of_other_formulas": [{"formula": "La4Ge3", "space_group": "I-43d", "share_of_atoms": 0.778, "formation_energy_eV_per_atom": -0.974, "structure_is_by_analogy": true}, {"formula": "LaZn", "space_group": "Pm-3m", "share_of_atoms": 0.222, "formation_energy_eV_per_atom": -0.329, "structure_is_from": "the Materials Project"}], "energy_above_that_mixture_meV_per_atom": 118}, "structure": {"cell": {"a": 9.332, "c": 6.674}, "sites": [["La", "4d", "1/3", "2/3", 0], ["La", "6g", 0.2845, 0, 0.25], ["Zn", "2b", 0, 0, 0], ["Ge", "6g", 0.6312, 0, 0.25]], "relaxed_in": "r²SCAN", "before_relaxation": {"source": "a guess, made by putting other elements into another crystal's structure, and relaxing or resizing it with learned potentials", "space_group": "P6_3/mcm", "cell": {"a": 9.211, "c": 6.899}, "sites": [["La", "4d", "1/3", "2/3", 0], ["La", "6g", 0.2773, 0, 0.25], ["Zn", "2b", 0, 0, 0], ["Ge", "6g", 0.6235, 0, 0.25]]}}, "notes_on_the_results": {"notes": ["The relaxed crystal is itself among the listed phases, one built by analogy with a form of La₅ZnPb₃."]}, "run_times": {"relaxation_and_ground_state": ["The learned potential PET-MAD, first guess at the structure, which DFT may not use (18 atoms): 11 s on 4 vCPUs (AMD EPYC).", "r²SCAN single point, 2 runs (18 atoms): 34 s (150 k-points, light settings) and 48 s (36 k-points, spin-polarised) on 4 vCPUs (Intel Xeon).", "r²SCAN single point, 14 runs (spin-polarised): from 21 s (18 atoms, 150 k-points, light settings) to 3.8 min (36 atoms, 108 k-points, light settings) on 16 vCPUs (Intel Xeon), summing to 24 min.", "r²SCAN relaxation (18 atoms, 96 k-points, spin-polarised, 6 steps): 39 s on 16 vCPUs (Intel Xeon).", "r²SCAN single point, 2 runs (18 atoms, 150 k-points, spin-polarised, light settings): 2.5 to 3.6 min each on 16 vCPUs (Intel Xeon).", "r²SCAN single point with band energies (18 atoms, 288 k-points, bands at 68 k-points, spin-polarised): 2.8 min on 16 vCPUs (Intel Xeon).", "Together these used 9.1 vCPU-hours."]}}